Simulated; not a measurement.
{"reaction": "[InMe2(OtBu)]2 → 2 InMe2(OtBu)", "what": "Splitting the dimer of (tert-butoxo)dimethylindium, in the gas", "ligands": {"Me": "methyl", "OtBu": "tert-butoxo"}, "about": "Each species is calculated as one uncharged molecule in vacuum, in its lowest form found, whatever its form in a real solid, liquid or vapour. Molecules are chosen to fill series, and some have never been made.", "series": ["Splitting the dimer of MMe2(OtBu), in the gas", "Splitting the dimer of In(OtBu)Z2, in the gas", "Splitting the dimer of InMe2Z, in the gas"], "method": {"program": "The DFT code, in Gaussian basis sets, with all electrons and scalar relativity (X2C).", "structures": "Shapes, conformers and spins were searched with the learned potential OrbMol-v2. The lowest few of each spin were then relaxed in PBE0-D3(BJ), which also gave the harmonic vibrations. That used x2c-TZVPPall on C and H, and the energies' basis on other atoms.", "energies": "Single points on those structures, each with a search for lower electronic states, in x2c-TZVPPall (quadruple zeta from K on) with added diffuse functions, and with no counterpoise correction. Open shells are unrestricted, and so is a singlet where that lowers it. Each species has the spin that is lowest in ωB97M-V, which is the main method. ωB97M(2) is a double hybrid.", "thermal_terms": "An ideal gas at 1 bar, of rigid rotors with PBE0-D3(BJ)'s unscaled harmonic vibrations. The entropy of modes under about 100 cm⁻¹ is damped by Grimme's formula. Only one conformer counts, so entropies and free energies of floppy molecules are rough. All the methods share these terms, and the spin–orbit shift.", "charges_and_bond_orders": "Intrinsic charges and spin populations come from the DFT code's own form of intrinsic atomic orbitals, and bond orders are Wiberg–Mayer indices in similar orbitals.", "spin_orbit_coupling": "Its shift is that of self-consistent two-component PBE0, in a triple-zeta basis with spin–orbit core potentials on heavy atoms. A light degenerate radical has its first-order lowering instead, and a free F, Cl or Br atom has its hydride's shift plus that lowering (an atom's from the DFT code's built-in PBE atom)."}, "check_against_measurements": "This reaction counts as unchecked, as the check had too few cases like it. On 20 measured enthalpies of splitting dimers (halides of Li, Na, K, Al, Ga, In, Sn and Fe, and Al2Me6), ωB97M-V is off by a mean of 5 kJ/mol (3.1%), and passes the marks that were set beforehand.", "check_of_the_search": "Of 139 random reactions that were searched again, with 2.5 times the effort and other random starts, 0 of 263 species and 2 of 32 saddles came out over 4 kJ/mol lower. The largest fall in a barrier was 41 kJ/mol (13%). The reaction enthalpies moved by a mean of 0.1 kJ/mol (0.04%). That leaves out 1 whose repeat hadn't ended.", "products_less_reactants": {"enthalpy_at_298_K_kJ_per_mol": {"ωB97M-V": 224.9, "PBE0-D3(BJ)": 211.1, "r²SCAN-D4": 217.0, "ωB97M(2)": 222.2}, "agreement": "The 4 values agree on its sign. They span 14 kJ/mol, or 6% of ωB97M-V's.", "its_parts_kJ_per_mol": {"ωB97M-V electronic energy": 231.2, "spin–orbit shift": -0.3, "PBE0-D3(BJ) zero-point energy": -6.1, "heating to 298 K": 0.1}, "PBE0-D3(BJ)_entropy_at_298_K_J_per_mol_K": 216, "ωB97M-V_Gibbs_energy_at_1_bar_kJ_per_mol": {"298 K": 160, "500 K": 117, "700 K": 74}, "D3(BJ)_dispersion's_part_of_PBE0's_value_kJ_per_mol": 39.9}, "ceilings_on_the_rate": {"method": "A rough ceiling, as no path was searched: the equilibrium constant, times the rate at which the two products would rejoin if every collision of hard spheres 5 Å across did so, and at most kT/h. A barrier to rejoining, a change of spin or the need to line up makes the real rate lower, perhaps by powers of ten. It's the forward rate alone, in the high-pressure limit, so a small molecule at a reactor's pressure can be far slower, and a surface far faster. The rates aren't checked against measurements, and an error of 10 kJ/mol changes one 8-fold at 300 °C. The methods share their entropies, whose error can be tenfold too, and isn't in the spread.", "200 °C": {"log10_of_the_rate_per_s": {"ωB97M-V": -4.2, "PBE0-D3(BJ)": -2.7, "r²SCAN-D4": -3.4, "ωB97M(2)": -3.9}, "spread_across_methods_in_powers_of_ten": 1.5, "in_ωB97M-V": {"set_by": "the products' parting", "ΔH_kJ_per_mol": 222, "log10_of_the_prefactor_of_exp(−ΔH/RT)_per_s": 20.3}}, "300 °C": {"log10_of_the_rate_per_s": {"ωB97M-V": 0.0, "PBE0-D3(BJ)": 1.3, "r²SCAN-D4": 0.7, "ωB97M(2)": 0.3}, "spread_across_methods_in_powers_of_ten": 1.3, "in_ωB97M-V": {"set_by": "the products' parting", "ΔH_kJ_per_mol": 221, "log10_of_the_prefactor_of_exp(−ΔH/RT)_per_s": 20.1}}, "400 °C": {"log10_of_the_rate_per_s": {"ωB97M-V": 3.0, "PBE0-D3(BJ)": 4.1, "r²SCAN-D4": 3.6, "ωB97M(2)": 3.2}, "spread_across_methods_in_powers_of_ten": 1.1, "in_ωB97M-V": {"set_by": "the products' parting", "ΔH_kJ_per_mol": 219, "log10_of_the_prefactor_of_exp(−ΔH/RT)_per_s": 20.0}}}, "species": [{"species": "[InMe2(OtBu)]2", "name": "(tert-butoxo)dimethylindium dimer", "formula": "C12H30In2O2", "spin": "singlet", "starts_relaxed": {"by the learned potential": 64, "by DFT, until clearly higher": 2}, "in_PBE0-D3(BJ)": {"bonds_to_the_centre": [{"ligand": "Me", "count": 4, "distances_Å": {"In–C": 2.15}, "bond_order": 0.84, "relaxed_force_constant_N_per_m": 193, "ligand's_intrinsic_charge_e": -0.32}, {"ligand": "OtBu", "count": 2, "binds": "bridging", "distances_Å": {"In–O": [2.166, 2.166]}, "sum_of_those_bonds'_orders": 0.88, "ligand's_intrinsic_charge_e": -0.4}], "angles_degrees": {"C–In–C": [136], "C–In–O": [106, 107, 108, 109], "O–In–O": [77]}, "distance_between_the_centres_Å": 3.397, "bond_order_between_the_centres": 0.02, "centre's_charge_e": {"intrinsic": 1.04, "Bader": 1.47}, "dipole_moment_D": 0.15, "highest_filled_level_eV": -6.66, "orbital_gap_eV": 6.21, "zero_point_energy_kJ_per_mol": 1034.9, "entropy_at_298_K_J_per_mol_K": 732, "strongest_harmonic_infrared_bands_[cm⁻¹,km/mol]": [[591, 151], [723, 244], [978, 280], [1223, 277], [3136, 121]], "atoms_Å": "In 0.000 0.000 0.000; C 1.923 0.869 -0.414; H 2.185 0.770 -1.468; H 1.929 1.929 -0.158; H 2.676 0.358 0.186; C -2.037 0.459 -0.510; H -2.685 -0.309 -0.087; H -2.340 1.430 -0.117; H -2.170 0.472 -1.593; C 0.149 -2.302 -2.509; C 0.682 -2.903 -1.214; C 0.200 -4.342 -1.081; C 2.205 -2.855 -1.200; O 0.164 -2.156 -0.127; H -0.942 -2.296 -2.503; H 0.502 -1.273 -2.629; H 0.490 -2.867 -3.377; H 0.590 -4.795 -0.165; H -0.890 -4.375 -1.049; H 0.543 -4.953 -1.919; H 2.554 -1.824 -1.280; H 2.590 -3.273 -0.269; H 2.626 -3.425 -2.032; In 0.069 -2.785 1.944; C 2.031 -3.406 2.566; H 2.753 -2.648 2.261; H 2.309 -4.359 2.115; H 2.074 -3.515 3.650; C -1.941 -3.486 2.243; H -2.217 -3.473 3.298; H -2.054 -4.506 1.873; H -2.622 -2.836 1.693; C 0.242 -0.487 4.447; C -0.354 0.150 3.198; C 0.201 1.558 3.026; C -1.874 0.194 3.306; O 0.029 -0.622 2.075; H 1.327 -0.562 4.354; H -0.163 -1.492 4.598; H 0.008 0.097 5.339; H -0.234 2.039 2.145; H 1.285 1.526 2.903; H -0.034 2.184 3.889; H -2.277 -0.814 3.415; H -2.307 0.636 2.407; H -2.192 0.786 4.167"}}, {"species": "InMe2(OtBu)", "name": "(tert-butoxo)dimethylindium", "formula": "C6H15InO", "spin": "singlet", "starts_relaxed": {"by the learned potential": 32, "by DFT, until clearly higher": 1}, "in_PBE0-D3(BJ)": {"bonds_to_the_centre": [{"ligand": "Me", "count": 2, "distances_Å": {"In–C": 2.139}, "bond_order": 0.87, "relaxed_force_constant_N_per_m": 199, "ligand's_intrinsic_charge_e": -0.29}, {"ligand": "OtBu", "count": 1, "distances_Å": {"In–O": 2.007}, "bond_order": 0.76, "relaxed_force_constant_N_per_m": 259, "ligand's_intrinsic_charge_e": -0.49}], "angles_degrees": {"C–In–C": [136], "C–In–O": [106, 118]}, "centre's_charge_e": {"intrinsic": 1.09, "Bader": 1.39}, "dipole_moment_D": 1.99, "highest_filled_level_eV": -6.96, "orbital_gap_eV": 6.18, "zero_point_energy_kJ_per_mol": 514.4, "entropy_at_298_K_J_per_mol_K": 474, "strongest_harmonic_infrared_bands_[cm⁻¹,km/mol]": [[743, 91], [1004, 127], [1231, 158], [3113, 68], [3130, 96]], "atoms_Å": "In 0.000 0.000 0.000; C 1.393 0.796 -1.415; H 0.839 1.272 -2.225; H 2.071 1.522 -0.969; H 1.968 -0.028 -1.837; C -0.497 0.389 2.053; H -0.065 -0.393 2.680; H -0.104 1.352 2.375; H -1.578 0.377 2.188; C -3.260 -1.471 -0.177; C -2.010 -2.294 -0.477; C -1.557 -3.030 0.781; C -2.313 -3.303 -1.579; O -0.985 -1.461 -0.960; H -3.062 -0.747 0.617; H -4.091 -2.102 0.148; H -3.569 -0.926 -1.072; H -1.357 -2.322 1.591; H -0.642 -3.588 0.573; H -2.316 -3.731 1.134; H -2.618 -2.780 -2.487; H -1.417 -3.883 -1.807; H -3.110 -3.991 -1.286"}}], "notes_on_the_results": {"remarks": ["The dimer is bridged by 2 OtBu."]}, "run_times": ["search over shapes, conformers and spins, with the learned potential OrbMol-v2, 2 runs (23 to 46 atoms): 223 to 1,014 s each on 4 vCPUs (AMD EPYC).", "PBE0-D3(BJ) relaxations and vibrations, in the DFT code (46 atoms): 939 s on 32 vCPUs (AMD EPYC).", "single points in four functionals, with PBE0's charges and bond orders, in the DFT code (46 atoms): 332 s on 32 vCPUs (Intel Xeon).", "PBE0-D3(BJ) relaxations and vibrations, in the DFT code (23 atoms): 210 s on 8 vCPUs (AMD EPYC).", "single points in four functionals, with PBE0's charges and bond orders, in the DFT code (23 atoms): 182 s on 8 vCPUs (AMD EPYC).", "PBE0 single points without and with spin–orbit coupling, in the DFT code (46 atoms): 46 s on 16 vCPUs (AMD EPYC).", "PBE0 single points without and with spin–orbit coupling, in the DFT code (23 atoms): 22 s on 8 vCPUs (AMD EPYC)."]}